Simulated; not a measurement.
{"material": "amorphous Si₆₇N₁₇H₁₆ at 2.361 g/cm³", "family": "covalent amorphous films", "design": {"base": "Si", "second": "N", "second_percent": 17, "third": "H", "third_percent": 16, "fourth": null, "fourth_percent": 0, "packing": 98}, "nominal_atomic_percent": {"H": 16.0, "N": 17.0, "Si": 67.0}, "method": "Learned potentials (NEPs) cooled 6 melts of about 115 atoms (starting temperature 2900 to 3200 K) at 6.4 to 400 K/ps, at the design's density. Of several coolings of each, the amorphous one of lowest energy was annealed by the learned potential PET-MAD. The amorphous ones were 6 from NEP89. r²SCAN+rVV10 then relaxed each glass's atoms at 0 K. Springs hindered gas molecules from forming while it was hot, and where there is Si they also hinder any O from bonding to C or H. The density is an input. So fast a quench leaves far more dangling bonds than a real film has, and the composition may really crystallise or unmix. VASP then calculated the cells in r²SCAN+rVV10 at one k-point, without spin. A cell counts as relaxed if no force is over 0.15 eV/Å. A learned potential proposes how the ions follow a strain or a field, and directions in which it slides are pinned. That can leave one cell's modulus a fifth too high. The moduli are Voigt's averages, an upper bound. Neighbours are counted within 0.4 Å of the sum of their covalent radii but not across four-membered rings, and their means are over the atoms other than hydrogen. The mean bond length averages each kind of bond's median, and leaves out bonds to hydrogen. The formation energy is from the elements' crystals and molecules, whose runs had their own cutoff and k-meshes, with no correction. The electrons' responses are plain r²SCAN's. The spectrum is of independent electrons on a finer mesh, with the empty bands raised by HSE06's shift. The index is at 633 nm, from ε∞ in a finite field, with that spectrum's dispersion. A defect's absorption can pull a cell's index below √ε∞.", "check_against_measurements": {"summary": "Against measurements on deposited films, at their measured densities, this method's mean error, and its root-mean-square error in a change, were: Young's modulus 15% high and 31% (9 cases, and 4 with no value); index 31% high and 76% (10 cases, and 7 with no value); dielectric constant κ 4% low and 23% (13 cases, and 1 with no value). Over amorphous materials of all sorts, they were 1% high and 2% for 50 bond lengths, and 1% high and 13% for 53 coordination numbers. The index did no better than predicting no change. No formation energy or thermal conductivity was compared.", "properties": {"Young's modulus": {"bar": "missed, with an error in a change of 31%, against a bar of 22% and 143% for predicting no change", "least_change_taken_as_resolved": "37%"}, "dielectric constant κ": {"bar": "missed, with an error in a change of 23%, against a bar of 15% and 40% for predicting no change", "least_change_taken_as_resolved": "27%"}, "mean bond length": {"bar": "missed, with an error in a change of 2.7% among films, against a bar of 2% and 22% for predicting no change", "least_change_taken_as_resolved": "4%"}, "mean coordination number": {"bar": "missed, with an error in a change of 13% (15% among films), against a bar of 10% and 69% for predicting no change", "least_change_taken_as_resolved": "17%"}}, "failed": {"refractive index": "an error in a change of 76%, against a bar of 3.5% and 18% for predicting no change"}}, "density_g_per_cm3": {"mean": 2.361, "standard_error": 0.0, "cells": 6}, "youngs_modulus_gpa": {"mean": 117.734, "standard_error": 3.734, "cells": 6}, "refractive_index": {"mean": 3.642, "standard_error": 0.055, "cells": 4}, "static_dielectric_constant": {"mean": 13.112, "standard_error": 0.36, "cells": 4}, "mean_coordination": {"mean": 3.796, "standard_error": 0.006, "cells": 6}, "mean_bond_length_angstrom": {"mean": 2.155, "standard_error": 0.003, "cells": 6}, "formation_energy_ev_per_atom": {"mean": -0.118, "standard_error": 0.011, "cells": 6}, "pressure_gpa": {"mean": 1.343, "standard_error": 0.256, "cells": 6}, "reuss_lower_bound_on_youngs_modulus_gpa": 114.855, "neighbours": {"H": {"N": {"number": 0.099, "median_distance_angstrom": 1.022}, "Si": {"number": 0.91, "median_distance_angstrom": 1.485}}, "N": {"H": {"number": 0.094, "median_distance_angstrom": 1.022}, "Si": {"number": 2.923, "median_distance_angstrom": 1.744}}, "Si": {"H": {"number": 0.219, "median_distance_angstrom": 1.485}, "N": {"number": 0.74, "median_distance_angstrom": 1.744}, "Si": {"number": 3.035, "median_distance_angstrom": 2.356}}}, "notes_on_the_results": {"remarks": ["HSE06's highest filled and lowest empty levels at Γ, which may be a defect's, lie 0.94, 1.01, 1.30, 0.78 eV apart in the cells. It puts the six levels on each side of the gap 0.41 eV further apart, on average, than r²SCAN does.", "The cells' own indices are 3.682, 3.713, 3.695, 3.476.", "These cells' mean spectrum absorbs at the index's wavelength (α is about 100,000 cm⁻¹), so that figure is the real part."]}, "run_times": ["melt and quenches on learned NEPs in LAMMPS, and an anneal on PET-MAD-S 1.6, 6 runs (115 atoms): 2,696 to 3,820 s each on 4 vCPUs (Intel Xeon).", "r²SCAN+rVV10 relaxation in VASP, 6 runs (115 atoms): 423 to 1,524 s each on 16 vCPUs (AMD EPYC, Intel Xeon).", "r²SCAN response to a field in VASP, 4 runs (115 atoms): 1,030 to 2,487 s each on 16 vCPUs (AMD EPYC, Intel Xeon).", "r²SCAN+rVV10 force constants in VASP, 4 runs (115 atoms): 523 to 986 s each on 16 vCPUs (AMD EPYC, Intel Xeon).", "r²SCAN+rVV10 elastic constants in VASP, 6 runs (115 atoms): 994 to 1,706 s each on 16 vCPUs (AMD EPYC, Intel Xeon).", "HSE06 levels in VASP, 4 runs (115 atoms): 110 to 127 s each on 16 vCPUs (AMD EPYC, Intel Xeon).", "r²SCAN optical spectrum in VASP, 4 runs (115 atoms): 499 to 1,121 s each on 16 vCPUs (AMD EPYC, Intel Xeon)."]}